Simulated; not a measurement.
{"formula": "C13H20N2O", "space_group": "P-1", "property": "point defect", "of": {"defect": "Cl on O's site"}, "method": {"name": "r²SCAN+rVV10 supercell at one k-point, searched from several starting structures in PBEsol, relaxed in VASP, given its energies by single points in our DFT code, corrected for its size, and set against HSE06's band edges", "program": "VASP 6.6.1 for the supercells' structures, with our DFT code for their energies, our DFT code for the band edges and the permittivity, and pydefect 0.10.1 for the correction", "known_error": "Twenty donors' levels were 0.15 eV from measured ones on average, but the seven deeper than 0.1 eV were 0.4 off and the worst 1.4; formation energies were 0.5 eV off for Schottky and Frenkel pairs, nearly all in halides, and a like calculation of neutral oxygen vacancies was 0.8 eV off. All those tests but the oxygen vacancies' had VASP's energies for the supercells, and not our DFT code's. The cells weren't relaxed again in our DFT code, which would usually change the energies only slightly. A capture's relaxation and emission peak are more sensitive to that."}, "notes": ["Charges from +1 to −1 were calculated, in a supercell of 216 atoms whose images lie 12.5 Å apart. There, at one mean-value k-point, away from Γ, VASP relaxed eleven defect structures with PBEsol, and then, with r²SCAN+rVV10, the best at each charge that the defect held. A relaxation stops, often at its first step in the second functional, once it is predicted to gain under 4 meV more in the first or 8 meV in the second, and that gain is counted. One that runs out of steps may have up to 50 meV left. The size correction (after Kumagai and Oba) uses a static permittivity of 2.9 to 3.1 by axis.", "The remaining notes are on the crystal's structure and ground state.", "In a crystal of molecules, the gap in r²SCAN+rVV10 was typically 35 to 45% narrower than by G₀W₀ in our tests."], "caution": "Some of these results are doubtful; see the notes after them.", "structure": {"cell": {"a": 6.942, "b": 8.027, "c": 10.861, "alpha": 89.12, "beta": 87.48, "gamma": 67.04}, "sites": [["C", "2i", 0.096, 0.2055, 0.2237], ["C", "2i", 0.1454, 0.7056, 0.7964], ["C", "2i", 0.1772, 0.6053, 0.9201], ["C", "2i", 0.1994, 0.2007, 0.4363], ["C", "2i", 0.2024, 0.3397, 0.2365], ["C", "2i", 0.1994, 0.3736, 0.3754], ["C", "2i", 0.2043, 0.8081, 0.2443], ["C", "2i", 0.2061, 0.9217, 0.3525], ["C", "2i", 0.2297, 0.8514, 0.8047], ["C", "2i", 0.2637, 0.5712, 0.6937], ["C", "2i", 0.2653, 0.9331, 0.9078], ["C", "2i", 0.3328, 0.0709, 0.8671], ["C", "2i", 0.3373, 0.0689, 0.7401], ["H", "2i", 0.0769, 0.8745, 0.183], ["H", "2i", 0.0598, 0.4899, 0.4044], ["H", "2i", 0.081, 0.6926, 0.9946], ["H", "2i", 0.0857, 0.2262, 0.514], ["H", "2i", 0.1252, 0.4639, 0.1849], ["H", "2i", 0.137, 0.4872, 0.9151], ["H", "2i", 0.1672, 0.1151, 0.1456], ["H", "2i", 0.1956, 0.6838, 0.2798], ["H", "2i", 0.2147, 0.4575, 0.6941], ["H", "2i", 0.2409, 0.6332, 0.6024], ["H", "2i", 0.2436, 0.8974, 1.0019], ["H", "2i", 0.2648, 0.9062, 0.6132], ["H", "2i", 0.3412, 0.5585, 0.9439], ["H", "2i", 0.3529, 0.7728, 0.1916], ["H", "2i", 0.3347, 0.3999, 0.4019], ["H", "2i", 0.3535, 0.1162, 0.4694], ["H", "2i", 0.3634, 0.2763, 0.1995], ["H", "2i", 0.3757, 0.1585, 0.9245], ["H", "2i", 0.3833, 0.1483, 0.6731], ["H", "2i", 0.4312, 0.5168, 0.7094], ["O", "2i", 0.2689, 0.8473, 0.4526], ["N", "2i", 0.15, 0.1012, 0.3386], ["N", "2i", 0.2755, 0.9356, 0.7035]], "relaxed_in": "r²SCAN+rVV10", "starting_structure": "a measured one from the Crystallography Open Database"}, "values": {"host_band_gap_eV": 5.29, "stable_charges": [1, 0, -1], "transition_levels": [{"charges": "+1/0", "above_valence_band_eV": 1.63, "below_conduction_band_eV": 3.65}, {"charges": "0/-1", "above_valence_band_eV": 3.24, "below_conduction_band_eV": 2.04}], "formation_energy_with_fermi_level_at_valence_band_top_eV": {"+1": 1.62, "0": 3.25, "-1": 6.5}, "formation_energy_with_fermi_level_in_mid_gap_eV": 3.25, "growth_for_these_energies": {"chemical_potentials_from_elements_at_0_K_eV": {"Cl": -2.46, "O": -2.62}, "in_equilibrium_with": ["the phases into which the crystal would decompose, in its place", "elemental C", "solid CH₄ from the Materials Project", "solid NH₃ from the Materials Project", "solid NH₃·H₂O", "solid NH₄Cl from the Materials Project"]}, "unpaired_electrons": {"+1": 0, "0": 1, "-1": 0}, "capture_of_a_carrier": {"charge_before": -1, "captures": "hole", "zero_phonon_line_eV": 3.24, "relaxation_energy_eV": 1.24, "mean_phonon_energy_meV": 71, "huang_rhys_factor": null, "classical_barrier_to_nonradiative_capture_eV": 0.82, "emission_peak_if_radiative_eV": 2.01, "emission_width_at_300_K_eV": 0.74}}, "ground_state": {"method": "r²SCAN+rVV10", "program": "our DFT code", "energy_above_hull_meV_per_atom": 108, "magnetic_order": "none"}, "notes_on_the_results": {"notes": ["Aligned by the mean electrostatic potential, HSE06's valence-band top lies 0.40 eV below r²SCAN+rVV10's, and its conduction-band bottom 0.50 eV above r²SCAN+rVV10's, whose gap is 4.39 eV with the supercell's settings. Unless it is said below, a deep level stays put while those edges move, so its depth changes by that edge's shift.", "The formation energies and levels are from single points in our DFT code with r²SCAN+rVV10, at the same k-point, on the structures that VASP relaxed: the perfect cell's and the defect's at charges of +1, 0 and −1. The elements' energies are our DFT code's too, as the chemical potentials are. The structures, the spins, the orbitals that decide which states count and the relaxation that follows a capture are VASP's. So are r²SCAN's own gap and band edges above, and the energy by which the perfect crystal traps a carrier, which therefore compares only roughly with the energies here.", "At a charge of +1, it has 1 C at 1.71 Å, where O had 1 C at 1.24 Å, and lies 0.4 Å off the site. At a charge of 0, with one unpaired electron and 56% of the atoms' spin on one C, it has 1 C at 1.83 Å and 1 H at 2.21 Å, where O had 1 C at 1.24 Å and 1 H at 1.81 Å, and lies 0.7 Å off the site. At a charge of −1, it has 4 H at 2.04 to 2.46 Å, where O had 1 C at 1.24 Å and 1 H at 1.81 Å (of which 1 C is now 2.79 Å away), and lies 1.4 Å off the site, and 8 H atoms have moved 0.6 to 0.8 Å off their sites.", "By these energies the crystal can't form from H₂, N₂ and O₂ at 1000 K and 1 bar (−0.71 eV for H, −1.03 eV for N and −1.10 eV for O), so, of the growths that its competing phases allow, the one that needs the least of those gases is taken, whether or not it is the best. These energies put the crystal 108 meV per atom above its competing phases of other formulas, so it is taken as level with them, which narrows the chemical potentials' range or fixes them.", "At a charge of −1 the defect can capture a hole from the valence-band top, which frees 3.24 eV. The atoms then move, by 8.2 amu^½ Å in mass-weighted distance, and give 1.24 eV to phonons, so the emission peaks at 2.01 eV. Of that relaxation, 0.07 eV is the correction for the cell's size, mostly for the ions' polarisation beyond it. The motion and its forces are only those within the cell. By the forces that set off that motion, the phonons' mean energy is 71 meV, and so the Huang–Rhys factor is 17. That makes the band 0.70 eV wide at half its height in the cold, and 0.74 eV at 300 K. The two states' parabolas cross 0.82 eV up, which is the classical barrier to capture without light. Any error in HSE06's gap passes into these energies. Stiff modes rule the phonons' mean energy, and far softer ones the atoms' motion, so that Huang–Rhys factor can't be trusted. The hole is taken from its band's edge, though by this method it first traps itself in this crystal, by perhaps 0.20 eV, which would lower the zero-phonon line by as much. In our tests in GaN, this method's emission peaks were 0.15 to 0.9 eV too low.", "At a charge of −1 at least one starting structure didn't settle, or rearranged the whole cell, and is left out.", "No growth is in equilibrium with so unstable a crystal. Its own atoms' chemical potentials are on average 0.11 eV higher than those that are used, and one element's may be many times that, which would shift the formation energies, but not the levels. The supercell's shape and volume were held, and the strain around this Cl reaches its images, so the formation energies may be too high or too low.", "Only the nearest neighbours are listed, so longer bonds may be left out. HSE06 often makes so wide a gap too narrow, by a few tenths of an eV or, in the widest, by over 2 eV, so levels may lie further from one edge or both than is given, and one just inside the true gap may be missed. The edges' error also passes into the formation energies of charged states, and of those with a shallow or localised carrier.", "The remaining notes are on the crystal's structure and ground state.", "Its volume ends 6% smaller than in the measured structure from which it began. The calculation leaves out thermal and zero-point expansion."]}, "run_times": {"this_property": ["Our DFT code, r²SCAN single point, 2 runs (72 atoms): 5 s (18 k-points) and 18 s (80 k-points) on 16 vCPUs (AMD EPYC).", "Our DFT code, r²SCAN single point with band energies, 4 runs (72 atoms): from 13 s (18 k-points, bands at 46 k-points) to 25 s (48 k-points, bands at 4 k-points) on 16 vCPUs, summing to 68 s.", "Our DFT code, HSE06 single point with band energies (72 atoms, 12 k-points, bands at 2 k-points): 5.1 min on 16 vCPUs (Intel Xeon).", "Our DFT code, r²SCAN DFPT Γ-point phonons, permittivity and Born charges with their ground state (72 atoms, 18 k-points, further k-points of its own for the field's response): 3.5 min on 16 vCPUs (Intel Xeon).", "pydefect, finite-size charge corrections, 12 runs: 2 to 3 s each on 4 vCPUs, summing to 31 s.", "Our DFT code, r²SCAN+rVV10 single point, 4 runs (216 atoms, 1 k-point): from 72 s to 4.3 min (spin-polarised) on 4 vCPUs (Intel Xeon), summing to 8.6 min.", "Our DFT code, r²SCAN+rVV10 single point with band energies (72 atoms, 48 k-points, bands at 4 k-points): 18 s on 16 vCPUs (Intel Xeon).", "Its runs, timed or not, include those on the perfect crystal, and any on an element, but not those behind its hull of competing phases."]}}